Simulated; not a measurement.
{"formula": "KSi2BO6", "space_group": "P2_12_12_1", "property": "relaxed structure and formation energy", "method": {"name": "r²SCAN", "program": "dft", "known_error": "On oxides and halides in our tests, it missed measured formation enthalpies by 0.07 eV per atom and volumes by 1% on average. Its competing phases and elements may have used any of our builds. Put on one zero, their energies agreed within 0.13 meV per atom in nine of ten, but about one magnetic run in fifty ended in another state."}, "notes": ["A learned potential took the relaxation's first steps, and DFT finished it. No distortion of lower symmetry was looked for, except any that an order of spins or orbitals brings, so the crystal may be unstable against one.", "The hull is built from a list of measured and predicted phases of these elements, in the same method. Most of those were relaxed by a learned potential and then loosely by DFT, which in a few left the potential's cell as it was.", "A label such as Si1 counts that element's sites, in the structure's order.", "The formation energy is relative to bcc K, diamond Si, α-rhombohedral B and O₂ molecules.", "Our list of phases has no other structure of this formula, so none was compared.", "The gap in r²SCAN is typically 20 to 30% too narrow, by our tests."], "structure": {"cell": {"a": 4.705, "b": 9.96, "c": 10.445}, "sites": [["K", "4a", 0.2004, 0.0332, 0.3112], ["Si", "4a", 0.2134, 0.3915, 0.4349], ["Si", "4a", 0.2339, 0.3016, 0.9244], ["B", "4a", 0.2101, 0.2315, 0.6572], ["O", "4a", 0.0136, 0.3043, 0.3408], ["O", "4a", 0.0245, 0.8046, 0.472], ["O", "4a", 0.0454, 0.12, 0.6035], ["O", "4a", 0.1117, 0.255, 0.7891], ["O", "4a", 0.1234, 0.5502, 0.4197], ["O", "4a", 0.1663, 0.357, 0.5851]], "relaxed_in": "r²SCAN", "before_relaxation": {"source": "a measured one from the Crystallography Open Database", "space_group": "P2_12_12_1", "cell": {"a": 4.704, "b": 9.963, "c": 10.435}, "sites": [["K", "4a", 0.2019, 0.0338, 0.3114], ["Si", "4a", 0.2142, 0.3917, 0.4346], ["Si", "4a", 0.2335, 0.3017, 0.9246], ["B", "4a", 0.2108, 0.2313, 0.657], ["O", "4a", 0.0141, 0.3051, 0.3405], ["O", "4a", 0.0254, 0.8044, 0.4723], ["O", "4a", 0.0456, 0.1197, 0.6039], ["O", "4a", 0.1122, 0.2558, 0.7891], ["O", "4a", 0.1242, 0.5504, 0.4203], ["O", "4a", 0.167, 0.3563, 0.5846]]}}, "values": {"formation_energy_eV_per_atom": -2.852, "energy_above_hull_meV_per_atom": 0, "cohesive_energy_eV_per_atom": 6.19, "band_gap_eV": 6.19, "gap_is_direct": false, "least_direct_gap_eV": 6.23, "density_g_per_cm3": 2.74, "volume_Å3_per_atom": 12.24, "magnetic_order": "none", "dimensions_of_bonding": 3, "is_polar": false, "nearest_neighbours_Å": {"B–O": 1.47, "Si–O": 1.59, "K–O": 2.68}, "neighbours": {"K": "10 O at 2.68 to 3.26 Å [2 more O at 3.54 to 3.64 Å]", "Si1 and Si2": "4 O at 1.59 to 1.64 Å [SiO₄ tetrahedron, angles 105 to 113°]", "B": "4 O at 1.47 Å", "O1, O3 and O4": "1 B at 1.47 Å, 1 Si at 1.59 to 1.62 Å (B–O–Si 131 to 140°) and 2 K at 2.86 to 3.26 Å", "O2 and O5": "2 Si at 1.62 to 1.64 Å (135 to 140° apart) and 1 K at 2.86 to 2.95 Å", "O6": "1 B at 1.47 Å, 1 Si at 1.62 Å (B–O–Si 131°) and 2 K at 2.68 and 2.95 Å"}, "shortest_distances_of_other_pairs_Å": {"Si–Si": 3.01, "K–B": 3.12, "K–Si": 3.52}, "lowest_mixture_of_other_formulas": [{"formula": "K2Si7O15", "space_group": "Cc", "share_of_atoms": 0.6, "formation_energy_eV_per_atom": -2.923, "structure_is_by_analogy": true}, {"formula": "K2B4O7", "space_group": "P-1", "share_of_atoms": 0.325, "formation_energy_eV_per_atom": -2.569, "structure_is_from": "the Materials Project"}, {"formula": "SiO2", "space_group": "P3_221", "share_of_atoms": 0.075, "formation_energy_eV_per_atom": -3.021, "structure_is_from": "the Materials Project"}], "energy_above_that_mixture_meV_per_atom": -36}, "measured": ["Measured at an unlisted temperature: a = 4.704 Å, b = 9.963 Å and c = 10.435 Å (Applied Mineralogy in Research, Economy, Technology, and Culture 1, 254, 2000; COD 9017386). The relaxed volume is 0.1% larger. In the measured cell, the relaxed fractional coordinates put every atom within 0.01 Å of its measured place.", "Measured: volume 12.23 Å³/atom (diffraction)."], "notes_on_the_results": {"notes": ["Through its 4 O, Si1 shares corners with 1 Si (Si–O–Si 140°) and 3 B. Through its 4 O, Si2 shares corners with 3 Si (Si–O–Si 135 to 140°) and 1 B. Through its 4 O, B shares corners with 4 Si. That count leaves out K.", "The relaxed crystal is itself among the listed phases, one from the Materials Project, and the Materials Project or the COD lists a sample in its space group.", "No moments survive from a start with parallel spins.", "The band gap is indirect, from a point near k = (0.37, 0, 0) to Γ. The least direct gap lies at Γ. Here k is in the reciprocal axes of the conventional cell."]}, "run_times": {"relaxation_and_ground_state": ["The learned potential PET-MAD, first guess at the structure, which DFT may not use (40 atoms): 12 s on 4 vCPUs (AMD EPYC).", "r²SCAN single point, 2 runs (40 atoms): 21 s (84 k-points) and 24 s (24 k-points, spin-polarised) on 16 vCPUs (AMD EPYC).", "r²SCAN relaxation (40 atoms, 24 k-points, 5 steps): 22 s on 16 vCPUs (AMD EPYC).", "r²SCAN single point with band energies, 2 runs (40 atoms, 24 k-points): 16 s (bands at 16 k-points) and 36 s (bands at 59 k-points) on 16 vCPUs (AMD EPYC).", "Together these used 33 vCPU-minutes."]}}